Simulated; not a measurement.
{"conductor": "CoSi2 (fluorite)", "space_group": "Fm-3m (225)", "shape": "a free-standing (111) film with both faces ending in Si that, as cut, lies 0.77 Å above the next layer, of Co", "atoms_in_the_bare_cut's_repeat": "Co2Si4", "cover_on_the_upper_face": "F", "nominal_thickness_nm_at_r²SCAN's_lattice": 0.61, "series": ["The (111) films of CoSi2 (fluorite) with both faces ending in Si that, as cut, lies 0.77 Å above the next layer, of Co, with F on the upper face", "Covers on the 0.61 nm (111) film of CoSi2 (fluorite) with both faces ending in Si that, as cut, lies 0.77 Å above the next layer, of Co"], "about": "The ballistic conductance counts the channels that are open along the current, with the atoms at rest. It's the most that this perfect periodic structure could pass, with ideal contacts, and isn't a resistivity: a real line conducts far less once it's longer than a mean free path, and roughness can scatter its surface's states most.", "method": "Plane-wave PAW DFT in VASP, in r²SCAN, PBEsol and RPBE, at 450 eV, with the datasets F, Si and Co, about 13 Å of vacuum and no dipole correction. The structure is r²SCAN's, and in PBEsol and RPBE it's scaled evenly to that method's own bulk volume, without being relaxed again. The self-consistent run, which gives the work function, has a Gaussian smearing of 0.06 eV, and k-points that span 60 Å or more. In its fixed potential we took the bands and their slopes at 583 k-points in r²SCAN, on a mesh that is 4 times as fine near the Fermi level. Our own script then continued each level linearly across its cell of that mesh, found the chemical potential at 300 K, and averaged the number of open channels over the electrons' energies. The bulk's values are calculated likewise, along the same direction. The nominal thickness is that of a layer that holds the conductor's atoms at the bulk's mean volume for an atom. The adsorption energy is over the bare film and half of a molecule of F2, at 0 K and with no zero-point energy, so a negative one binds. 1 fΩ m² is 10⁻¹⁵ Ω m², and one quantum is 77.5 µS.", "structure_found_by": "It's a flat cut through the crystal. It keeps r²SCAN's bulk lattice along its plane, in the shortest repeat. PBEsol relaxed all its atoms, both as cut and from a shaken start with no symmetry. The shaken one ended no lower, to within 4 meV, so r²SCAN then relaxed the other. Longer repeats and other packings weren't searched, so it needn't be the lowest form, and a real film might reconstruct or break up. One F atom in each repeat was then set on the upper face at 6 places in turn, and the whole film was shaken and relaxed in PBEsol. Those ended up to 0.00 eV apart, and r²SCAN relaxed the lowest, in any symmetry that it nearly had and that cost it no energy. Other coverages, other orders and starts beneath the face weren't tried. The cover has one atom in each repeat of the bare film, or 8.2 per nm². It's perfectly ordered, so it changes the bands but scatters nothing. Its atoms lie 3.8 Å apart, in rows that are 3.3 Å apart and run at 60° to [10-1] and 30° to [1-21]. r²SCAN's relaxation has 0.1 eV of smearing, and k-points that span 40 Å or more. With those it also tried a start with parallel moments and one with mixed signs. No moment of 0.1 μB stayed that lowers the cell by 3 meV, so the final runs start with no spin.", "tests": "Our sums gave free electrons' exact conductance within 1% in one, two and three dimensions, but they can miscount at a node or a small gap, usually upwards, unless the mesh there is very fine. Several metals' bulk conductances are within about 1% of those that a second code, our DFT code, gave by another method, and CoSi's and CuAl2's within 3%. A finer mesh moved most tested bulks' by at most about 1%. In seven films, of Cu, Ru, Mo, NiAl, MoP, CoSi and NbAs, a cutoff of 600 eV, 5 Å more vacuum, denser k-points or a finer mesh for the bands moved r²SCAN's conductance by at most 1.1%, its excess energy by 0.4% and its work function by 0.03 eV (0.7%). ", "lab_check": "The conductance hasn't been checked against measurements. The work functions missed our check, on 24 clean faces of ten elements, in films of 1.5 nm or more, against Derry, Kern and Worth's recommended values (as arXiv:1902.07811 quotes them). On average r²SCAN's were 0.28 eV (5.9%) off, PBEsol's 0.20 eV (4.2%) and RPBE's 0.41 eV (8.7%), mostly too low, where our mark was 5%. Their changes between faces were 38 to 43% off, against a mark of 35%, though about 89% had the right sign.", "doubts": ["Some of these results are doubtful; see the notes after them."], "results": {"r²SCAN": {"ballistic_conductance_along": {"[10-1]": {"in_quanta_of_2e2_over_h_per_nm_of_width": 4.51, "per_area_of_the_cross_section_per_fOhm_m2": 0.569, "the_bulk's_per_fOhm_m2": 0.799, "over_the_bulk's": 0.713, "over_the_bare_film's": 0.533, "quanta_with_the_chemical_potential_shifted_by_eV": {"-0.2": 5.92, "-0.1": 5.17, "+0.1": 4.03, "+0.2": 3.9}, "conductivity_over_the_bulk's_if_all_states_had_one_lifetime": 0.683}, "[1-21]": {"in_quanta_of_2e2_over_h_per_nm_of_width": 4.42, "per_area_of_the_cross_section_per_fOhm_m2": 0.558, "the_bulk's_per_fOhm_m2": 0.812, "over_the_bulk's": 0.687, "over_the_bare_film's": 0.539, "quanta_with_the_chemical_potential_shifted_by_eV": {"-0.2": 5.79, "-0.1": 5.07, "+0.1": 3.94, "+0.2": 3.81}, "conductivity_over_the_bulk's_if_all_states_had_one_lifetime": 0.683}}, "density_of_states_at_the_chemical_potential_per_eV_and_atom_of_the_conductor": 0.224, "the_bulk's_density_of_states": 0.32, "mean_of_the_two_faces'_work_functions_eV": 5.6, "adsorption_energy_eV_per_atom": -3.86}, "PBEsol": {"lengths_scaled_by": 0.9999, "ballistic_conductance_along": {"[10-1]": {"in_quanta_of_2e2_over_h_per_nm_of_width": 4.57, "per_area_of_the_cross_section_per_fOhm_m2": 0.578, "the_bulk's_per_fOhm_m2": 0.804, "over_the_bulk's": 0.719, "over_the_bare_film's": 0.544, "quanta_with_the_chemical_potential_shifted_by_eV": {"-0.2": 5.88, "-0.1": 5.07, "+0.1": 4.09, "+0.2": 5.08}, "conductivity_over_the_bulk's_if_all_states_had_one_lifetime": 0.617}, "[1-21]": {"in_quanta_of_2e2_over_h_per_nm_of_width": 4.46, "per_area_of_the_cross_section_per_fOhm_m2": 0.563, "the_bulk's_per_fOhm_m2": 0.819, "over_the_bulk's": 0.688, "over_the_bare_film's": 0.546, "quanta_with_the_chemical_potential_shifted_by_eV": {"-0.2": 5.72, "-0.1": 4.94, "+0.1": 3.99, "+0.2": 4.97}, "conductivity_over_the_bulk's_if_all_states_had_one_lifetime": 0.617}}, "density_of_states_at_the_chemical_potential_per_eV_and_atom_of_the_conductor": 0.293, "the_bulk's_density_of_states": 0.337, "mean_of_the_two_faces'_work_functions_eV": 5.52, "adsorption_energy_eV_per_atom": -3.64}, "RPBE": {"lengths_scaled_by": 1.0134, "ballistic_conductance_along": {"[10-1]": {"in_quanta_of_2e2_over_h_per_nm_of_width": 4.53, "per_area_of_the_cross_section_per_fOhm_m2": 0.565, "the_bulk's_per_fOhm_m2": 0.783, "over_the_bulk's": 0.721, "over_the_bare_film's": 0.545, "quanta_with_the_chemical_potential_shifted_by_eV": {"-0.2": 5.99, "-0.1": 5.12, "+0.1": 3.94, "+0.2": 4.37}, "conductivity_over_the_bulk's_if_all_states_had_one_lifetime": 0.633}, "[1-21]": {"in_quanta_of_2e2_over_h_per_nm_of_width": 4.43, "per_area_of_the_cross_section_per_fOhm_m2": 0.552, "the_bulk's_per_fOhm_m2": 0.798, "over_the_bulk's": 0.692, "over_the_bare_film's": 0.548, "quanta_with_the_chemical_potential_shifted_by_eV": {"-0.2": 5.83, "-0.1": 5.0, "+0.1": 3.84, "+0.2": 4.32}, "conductivity_over_the_bulk's_if_all_states_had_one_lifetime": 0.633}}, "density_of_states_at_the_chemical_potential_per_eV_and_atom_of_the_conductor": 0.295, "the_bulk's_density_of_states": 0.354, "mean_of_the_two_faces'_work_functions_eV": 5.44, "adsorption_energy_eV_per_atom": -3.49}}, "agreement_on_the_conductance_per_area": {"[10-1]": {"range_across_methods_as_percent_of_their_mean": 2, "it_is": "below the bulk's in every method"}, "[1-21]": {"range_across_methods_as_percent_of_their_mean": 2, "it_is": "below the bulk's in every method"}}, "inside_the_film": {"about": "In r²SCAN. The shares of the conductance along [10-1] weigh each state by its projections on the atoms' spheres, which favour d orbitals.", "layers": 6, "spacings_of_the_top_layers_in_the_bulk_and_here_A": [[0.767, 0.653], [0.767, 0.572], [1.534, 1.672]], "the_cover": {"atoms_per_nm2": 8.2, "height_over_the_conductor's_highest_atom_A": 1.61, "bonds_within_1.25_times_its_shortest_A": {"Si": [1.61]}, "percent_of_the_conductance": 1.1}, "percent_of_the_conductance_by_layer_from_the_top": [["Si", 4.6], ["Co", 35.3], ["Si", 5.1], ["Si", 5.4], ["Co", 40.4], ["Si", 8.1]]}, "structure_in_r²SCAN": {"repeat_A": [[3.757, 0.0, 0.0], [1.8785, 3.2536, 0.0]], "currents'_directions": {"[10-1]": [1.0, 0.0, 0.0], "[1-21]": [0.0, -1.0, 0.0]}, "atoms_A": [["Si", 0.206, -0.186, 7.463], ["Co", 3.963, 1.983, 8.13], ["Si", 2.084, 0.899, 8.759], ["Si", 3.963, 1.983, 10.431], ["Co", 2.084, 0.899, 11.003], ["Si", 0.206, -0.186, 11.657], ["F", 2.084, 3.068, 13.266]]}, "notes_on_the_results": {"doubts": ["In r²SCAN, PBEsol and RPBE the chemical potential is over 0.05 eV from the self-consistent run's Fermi level, so that run's k-points or smearing may be too coarse, and the work function may be as far off."]}, "run_times": ["r²SCAN relaxation of a bulk crystal, in VASP, 2 runs (3 atoms): 20 to 49 s each on 16 vCPUs (AMD EPYC).", "r²SCAN bands of a bulk crystal, in VASP (3 atoms): 301 s on 32 vCPUs (AMD EPYC).", "PBEsol relaxation of a bulk crystal, in VASP, 2 runs (3 atoms): 12 to 26 s each on 16 vCPUs (AMD EPYC).", "PBEsol bands of a bulk crystal, in VASP (3 atoms): 138 s on 32 vCPUs (AMD EPYC).", "RPBE relaxation of a bulk crystal, in VASP, 2 runs (3 atoms): 9 to 20 s each on 16 vCPUs (AMD EPYC).", "RPBE bands of a bulk crystal, in VASP (3 atoms): 169 s on 32 vCPUs (AMD EPYC).", "PBEsol relaxation of a film, in VASP, 9 runs (6 to 7 atoms): 21 to 409 s each on 16 vCPUs (AMD EPYC, Intel Xeon).", "r²SCAN relaxation of a film, in VASP, 2 runs (6 to 7 atoms): 180 to 242 s each on 16 vCPUs (AMD EPYC, Intel Xeon).", "r²SCAN single point of a film, in VASP, 5 runs (6 to 7 atoms): 65 to 162 s each on 16 vCPUs (AMD EPYC, Intel Xeon).", "r²SCAN bands of a film, in VASP, 2 runs (6 to 7 atoms): 671 to 720 s each on 16 vCPUs (AMD EPYC).", "r²SCAN single point of a bulk crystal, in VASP (3 atoms): 129 s on 16 vCPUs (AMD EPYC).", "PBEsol bands of a film, in VASP, 2 runs (6 to 7 atoms): 401 to 746 s each on 16 vCPUs (AMD EPYC, Intel Xeon).", "PBEsol single point of a bulk crystal, in VASP (3 atoms): 29 s on 16 vCPUs (AMD EPYC).", "RPBE bands of a film, in VASP, 2 runs (6 to 7 atoms): 410 to 582 s each on 16 vCPUs (AMD EPYC).", "RPBE single point of a bulk crystal, in VASP (3 atoms): 45 s on 16 vCPUs (AMD EPYC).", "PBEsol relaxation of a film, in VASP, which ended unfinished, 5 runs (7 atoms): 687 to 941 s each on 16 vCPUs (AMD EPYC).", "r²SCAN relaxation of a molecule, in VASP, 2 runs (2 atoms): 22 to 31 s each on 16 vCPUs (AMD EPYC).", "r²SCAN single point of a molecule, in VASP (2 atoms): 42 s on 16 vCPUs (AMD EPYC).", "PBEsol single point of a film, in VASP (6 atoms): 32 s on 16 vCPUs (AMD EPYC).", "PBEsol relaxation of a molecule, in VASP, 2 runs (2 atoms): 6 to 47 s each on 16 vCPUs (AMD EPYC).", "PBEsol single point of a molecule, in VASP (2 atoms): 12 s on 16 vCPUs (AMD EPYC).", "RPBE single point of a film, in VASP (6 atoms): 38 s on 16 vCPUs (AMD EPYC).", "RPBE relaxation of a molecule, in VASP, 2 runs (2 atoms): 8 to 17 s each on 16 vCPUs (AMD EPYC).", "RPBE single point of a molecule, in VASP (2 atoms): 12 s on 16 vCPUs (AMD EPYC)."]}